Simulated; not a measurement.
{"formula": "Zr2Ni2AlBi", "space_group": "I-42d", "property": "Seebeck coefficient against doping and temperature", "of": {"carriers": "holes"}, "method": {"name": "Boltzmann equation at a constant relaxation time, on HSE06's bands with spin–orbit coupling, as our own script fitted them to its levels and r²SCAN's", "program": "The DFT code and BoltzTraP2 26.3.1", "known_error": "In our tests on 16 doped crystals with gaps under 1 eV in r²SCAN, it missed 66 measured coefficients by 20 μV/K in the median, and nine in ten by under 70."}, "notes": ["BoltzTraP2 interpolated the bands from 161 k-points that symmetry leaves distinct, and misses further points near the edges by about 3 meV.", "In an intermetallic compound of a transition metal, HSE06 can make the gap far too wide.", "Each mass is that of one parabolic band with as many holes and the same conductivity or Seebeck coefficient. Those are of the holes alone, and count the undoped crystal's own among them.", "The values without an axis are for grains of all orientations side by side.", "While one sign of carrier conducts, the coefficient depends on how the relaxation time changes with energy, and not on its length. The second set of values has scattering in proportion to the density of states, which in doped crystals missed measurements by more, nearly always falling short, and sometimes had the wrong sign.", "Doping only moves the Fermi level in the static crystal's bands, which is crude at 10²¹ per cm³. Phonon drag and polarons are left out, and whether the crystal can be so doped or so heated isn't calculated.", "The remaining notes are on the crystal's structure and ground state.", "In an intermetallic compound, boride, carbide or silicide of a transition metal, the gap in r²SCAN can be too wide as well as too narrow."], "caution": "Some of these results are doubtful; see the notes after them.", "structure": {"cell": {"a": 6.09, "c": 12.172}, "sites": [["Zr", "8c", 0, 0, 0.2425], ["Ni", "8d", 0.2361, 0.25, 0.125], ["Al", "4a", 0, 0, 0], ["Bi", "4b", 0, 0, 0.5]], "relaxed_in": "r²SCAN", "starting_structure": "a calculated one from the Open Quantum Materials Database"}, "values": {"net_doping_per_cm3": [1e+18, 1e+19, 1e+20, 1e+21], "seebeck_coefficient_microvolt_per_K": {"300 K": [657, 460, 269, 116], "600 K": [463, 558, 365, 179], "900 K": [-249, 85, 394, 213]}, "seebeck_coefficient_with_scattering_by_density_of_states_microvolt_per_K": {"300 K": [578, 380, 193, 57], "600 K": [-242, 460, 294, 120], "900 K": [-402, -345, 271, 163]}, "seebeck_coefficient_by_axis_microvolt_per_K": {"a": {"300 K": [666, 468, 277, 123], "600 K": [473, 563, 370, 182], "900 K": [-232, 106, 397, 213]}, "c": {"300 K": [636, 438, 246, 92], "600 K": [431, 539, 347, 168], "900 K": [-297, 21, 386, 212]}}, "conductivity_over_relaxation_time_1e18_per_ohm_m_s": {"300 K": [0.02, 0.2, 1.9, 16], "600 K": [0.02, 0.15, 1.5, 14], "900 K": [0.31, 0.27, 1.2, 11]}, "conductivity_over_relaxation_time_by_axis_1e18_per_ohm_m_s": {"a": {"300 K": [0.022, 0.22, 2.1, 19], "600 K": [0.023, 0.18, 1.8, 16], "900 K": [0.34, 0.3, 1.4, 13]}, "c": {"300 K": [0.017, 0.17, 1.6, 11], "600 K": [0.014, 0.11, 1.1, 8.9], "900 K": [0.24, 0.19, 0.83, 7.4]}}, "undoped_seebeck_coefficient_microvolt_per_K": {"600 K": -350, "900 K": -278}, "undoped_seebeck_coefficient_with_scattering_by_density_of_states_microvolt_per_K": {"600 K": -567, "900 K": -401}, "undoped_seebeck_coefficient_by_axis_microvolt_per_K": {"a": {"600 K": -337, "900 K": -262}, "c": {"600 K": -390, "900 K": -322}}, "undoped_conductivity_over_relaxation_time_1e18_per_ohm_m_s": {"600 K": 0.019, "900 K": 0.32}, "undoped_conductivity_over_relaxation_time_by_axis_1e18_per_ohm_m_s": {"a": {"600 K": 0.021, "900 K": 0.36}, "c": {"600 K": 0.014, "900 K": 0.25}}, "undoped_carriers_of_each_sign_per_cm3": {"600 K": 2.8e+17, "900 K": 5.4e+18}, "fermi_level_below_the_valence_band_top_eV": {"300 K": [-0.13, -0.07, -0.01, 0.08], "600 K": [-0.33, -0.21, -0.09, 0.05], "900 K": [-0.42, -0.36, -0.2, -0.01]}, "conductivity_mass_in_electron_masses": {"300 K": [1.4, 1.4, 1.5, 1.7], "600 K": [1.8, 1.8, 1.8, 2.0], "900 K": [2.3, 2.3, 2.3, 2.5]}, "seebeck_mass_in_electron_masses": {"300 K": [3.6, 3.6, 3.7, 4.3], "600 K": [3.9, 3.9, 4.0, 4.0], "900 K": [3.7, 3.7, 3.7, 3.6]}, "highest_power_factor_over_relaxation_time_1e10_W_per_m_K2_s": {"300 K": 22, "600 K": 44, "900 K": 52}, "doping_at_that_power_factor_per_cm3": {"300 K": 9e+20, "600 K": 1e+21, "900 K": 1e+21}, "seebeck_coefficient_at_that_power_factor_microvolt_per_K": {"300 K": 120, "600 K": 179, "900 K": 213}, "gap_of_these_bands_eV": 0.68}, "ground_state": {"method": "r²SCAN", "program": "dft", "energy_above_hull_meV_per_atom": 0, "magnetic_order": "none"}, "notes_on_the_results": {"notes": ["The bands are r²SCAN's, corrected by a fit to HSE06's own levels at 35 k-points. Near the edges the fit misses a point that is left out of it by about 7 meV, on average.", "The bands have a gap of 0.68 eV, against a gap of 0.68 eV in r²SCAN with spin–orbit coupling. HSE06 was made self-consistent on a thin k-mesh, which can widen a narrow gap by about 0.05 eV.", "Within 0.3 eV of their top, the valence bands have maxima at Γ (one valley, shared by 3 bands), at a point near k = (0.07, 0, 0.99) (4 valleys, in one spin–orbit branch, 0.08 eV lower) and at Γ (one valley, 0.15 eV lower). Here k is in the reciprocal axes of the conventional cell. Valleys with a barrier of under 15 meV between them count as one. Where the coupling parts the spins, a valley that is named for a point may lie beside it.", "The undoped crystal's own electrons and holes change the coefficient by 10 μV/K or more up to 10¹⁸ per cm³ at 600 K and up to 10²⁰ at 900 K, and the second set's often at heavier doping and lower temperature too. Those values, of which some even have their sign reversed, hang on the gap, and on giving electrons and holes the same relaxation time.", "The undoped values hang on the gap, and the coefficient above all on the assumption that electrons and holes have the same relaxation time. At 300 K the gap is too wide for the sums to give them.", "The highest power factor is sought among the dopings of 10¹⁷ to 10²¹ per cm³ that give the coefficient the carriers' own sign, and leave the Fermi level within 0.5 eV of the gap. At 600 and 900 K it is still rising at one of those limits."]}, "run_times": {"this_property": ["r²SCAN+SOC single point with band energies, 6 runs (12 atoms, 75 k-points): from 12 s (bands at 16 k-points) to 84 s (bands at 58 k-points) on 16 vCPUs, summing to 3.5 min.", "Gaussian-process model of a hybrid's correction to the bands, 3 runs: 1 to 2 s each on 4 vCPUs (AMD EPYC), summing to 5 s.", "HSE06+SOC single point with band energies, 2 runs (12 atoms, 16 k-points, light settings): 2.6 min (bands at 12 k-points) and 2.9 min (bands at 18 k-points) on 16 vCPUs (AMD EPYC).", "BoltzTraP2, band interpolation and Boltzmann transport (12 atoms, 24 bands, 161 irreducible k-points): 7 s on 4 vCPUs (AMD EPYC).", "BoltzTraP2, band interpolation and search for valleys (12 atoms, 24 bands, 161 irreducible k-points): 4 s on 4 vCPUs (AMD EPYC).", "Together these used 2.4 vCPU-hours."]}}